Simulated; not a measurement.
{"formula": "Y2ZnS4", "space_group": "Pnma", "property": "electric field gradients and quadrupole couplings", "method": {"name": "r²SCAN", "program": "dft", "known_error": "In our tests on 74 crystals, 83 quadrupole couplings of various elements lay typically 10% from the measured ones, and within 25% four times in five, though small ones can be far off."}, "notes": ["The gradients are for atoms at rest. Vzz is the tensor's principal value of largest size. A coupling is the size of eQVzz/h, for the isotope's tabulated quadrupole moment Q (Stone, IAEA, INDC(NDS)-0833, 2021). A site's number counts its element's sites in the structure's order.", "The remaining notes are on the crystal's structure and ground state.", "The gap in r²SCAN is typically 20 to 30% too narrow, by our tests."], "caution": "The crystal's structure or ground state is in some doubt; see the notes after the results.", "values": {"sites": {"Y1": {"Vzz_1e21_V_per_m2": 1.68, "asymmetry": 0.54}, "Y2": {"Vzz_1e21_V_per_m2": 2.0, "asymmetry": 0.26}, "Zn": {"Vzz_1e21_V_per_m2": -1.51, "asymmetry": 0.77, "Vzz_axis": "towards a neighbouring S", "isotope": "67Zn", "quadrupole_coupling_size_MHz": 4.46, "highest_NQR_line_MHz": 1.23}, "S1": {"Vzz_1e21_V_per_m2": 4.24, "asymmetry": 0.45, "isotope": "33S", "quadrupole_coupling_size_MHz": 7.11, "highest_NQR_line_MHz": 3.67}, "S2": {"Vzz_1e21_V_per_m2": 5.42, "asymmetry": 0.28, "isotope": "33S", "quadrupole_coupling_size_MHz": 9.1, "highest_NQR_line_MHz": 4.61}, "S3": {"Vzz_1e21_V_per_m2": 4.34, "asymmetry": 0.32, "isotope": "33S", "quadrupole_coupling_size_MHz": 7.28, "highest_NQR_line_MHz": 3.7}}}, "structure": {"cell": {"a": 13.518, "b": 7.892, "c": 6.306}, "sites": [["Y", "4a", 0, 0, 0], ["Y", "4c", 0.2336, 0.25, 0.4947], ["Zn", "4c", 0.4081, 0.25, 0.912], ["S", "4c", 0.0687, 0.25, 0.7414], ["S", "4c", 0.4096, 0.25, 0.2738], ["S", "8d", 0.1679, 0.5158, 0.2463]], "relaxed_in": "r²SCAN", "starting_structure": "a calculated one from the Materials Project"}, "ground_state": {"method": "r²SCAN", "program": "dft", "energy_above_hull_meV_per_atom": 17, "magnetic_order": "none"}, "notes_on_the_results": {"notes": ["The remaining notes are on the crystal's structure and ground state.", "Learned potentials relaxed some other structures of this formula and put them higher, and DFT didn't calculate them, so one may still be lower."]}, "run_times": {"this_property": ["r²SCAN single point with electric field gradients (28 atoms, 72 k-points): 16 s on 16 vCPUs (AMD EPYC)."]}}